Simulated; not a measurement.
{"formula": "La11Y5O24", "space_group": "C2", "property": "spin–orbit splittings at the band edges", "method": {"name": "r²SCAN with spin–orbit coupling", "program": "dft", "known_error": "In our tests on 11 semiconductors with no atom heavier than tellurium, r²SCAN's split-off energies were typically 5% under the measured ones (in Carrier and Wei, arXiv:cond-mat/0403409), while its gaps are usually too narrow, and its spin splittings have had only one test against measurement (Sakano et al., arXiv:1205.3005)."}, "notes": ["The bands, and so the gap, were made self-consistent with spin–orbit coupling, with no atom moved.", "Coordinates of k are in the reciprocal axes of the conventional cell.", "The remaining notes are on the crystal's structure and ground state.", "The gap in r²SCAN is typically 20 to 30% too narrow, by our tests."], "structure": {"cell": {"a": 15.718, "b": 11.13, "c": 11.132, "beta": 134.73}, "sites": [["La", "2a", 0, 0, 0], ["La", "2a", 0, 0.4984, 0], ["La", "2b", 0, 0.937, 0.5], ["La", "4c", 0.2164, 0.4661, 0.4687], ["La", "4c", 0.22, 0.9683, 0.9707], ["La", "4c", 0.2474, 0.7151, 0.7157], ["La", "4c", 0.2494, 0.2198, 0.779], ["Y", "2b", 0, 0.4321, 0.5], ["Y", "4c", 0.0005, 0.2191, 0.7487], ["Y", "4c", 0.0018, 0.7154, 0.7498], ["O", "4c", 0.0895, 0.5838, 0.4798], ["O", "4c", 0.0953, 0.8442, 0.9792], ["O", "4c", 0.0965, 0.0921, 0.7115], ["O", "4c", 0.0962, 0.3439, 0.2123], ["O", "4c", 0.1237, 0.3587, 0.7713], ["O", "4c", 0.1267, 0.0831, 0.2828], ["O", "4c", 0.1263, 0.8492, 0.4712], ["O", "4c", 0.1269, 0.5836, 0.974], ["O", "4c", 0.1284, 0.3151, 0.5094], ["O", "4c", 0.1344, 0.1244, 0.0101], ["O", "4c", 0.1348, 0.6225, 0.2612], ["O", "4c", 0.1353, 0.8141, 0.7584]], "relaxed_in": "r²SCAN", "starting_structure": "a guess, made by putting other elements into another crystal's structure, and relaxing or resizing it with learned potentials"}, "values": {"r²SCAN_gap_without_the_coupling_eV": 3.56, "r²SCAN_gap_with_the_coupling_eV": 3.55, "valence_top_at": "zone-boundary point k = (1, 0, 0)", "conduction_bottom_at": "Γ", "valence_spin_splitting_meV": 0, "valence_spin_splitting_coefficient_α_eV_Å": "under 0.05", "conduction_spin_splitting_meV": 0, "conduction_spin_splitting_coefficient_α_eV_Å": "under 0.05"}, "ground_state": {"method": "r²SCAN", "program": "dft", "energy_above_hull_meV_per_atom": 26, "magnetic_order": "none"}, "notes_on_the_results": {"notes": ["Without the coupling, neither edge is a threefold level that lies clear of the other bands, so no split-off energy is given.", "Spins at the valence edge: the band's two branches lie within 1 meV of each other. Near the zone-boundary point k = (1, 0, 0) they have no splitting that is linear in k, or one with a coefficient under 0.05 eV Å. The fit gives about 0.034, which is too small to be resolved here.", "Spins at the conduction edge: the band's two branches lie within 1 meV of each other. Near Γ they have no splitting that is linear in k, or one with a coefficient under 0.05 eV Å."]}, "run_times": {"this_property": ["r²SCAN+SOC single point with band energies (40 atoms, 16 k-points, with a search for the band edges over many further k-points): 4.9 min on 16 vCPUs (AMD EPYC)."]}}